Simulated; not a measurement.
{"formula": "La2Si2O7", "space_group": "P-1", "property": "self-trapping of a carrier as a small polaron", "of": {"carrier": "electron"}, "method": {"name": "r²SCAN supercell at one k-point, searched from several distortions in PBEsol, with the carrier's self-interaction avoided by taking its energy from an orbital of the distorted, neutral cell and its forces from a run with a twentieth of it, and corrected for the cell's size", "program": "VASP 6.6.1, with our DFT code for the permittivities, and pydefect 0.10.1 for the correction", "known_error": "In 34 cases in oxides and halides, of which only three were free holes, it agreed with measurement on whether a carrier traps itself."}, "notes": ["The remaining notes are on the crystal's structure and ground state.", "The gap in r²SCAN is typically 20 to 30% too narrow, by our tests."], "caution": "Some of these results are doubtful; see the notes after them.", "values": {"trapping_energy_eV": null}, "structure": {"cell": {"a": 6.82, "b": 6.875, "c": 12.517, "alpha": 82.84, "beta": 88.3, "gamma": 88.88}, "sites": [["La", "2i", 0.0809, 0.3337, 0.1558], ["La", "2i", 0.2377, 0.7152, 0.3517], ["La", "2i", 0.3226, 0.2631, 0.8615], ["La", "2i", 0.3692, 0.8671, 0.6394], ["Si", "2i", 0.1625, 0.8141, 0.0885], ["Si", "2i", 0.1634, 0.1942, 0.4118], ["Si", "2i", 0.2268, 0.3956, 0.6068], ["Si", "2i", 0.4302, 0.7844, 0.8962], ["O", "2i", 0.0037, 0.3266, 0.9517], ["O", "2i", 0.0182, 0.8663, 0.6546], ["O", "2i", 0.0608, 0.9817, 0.1499], ["O", "2i", 0.0766, 0.4155, 0.7086], ["O", "2i", 0.0926, 0.2832, 0.5242], ["O", "2i", 0.2937, 0.6384, 0.8385], ["O", "2i", 0.2974, 0.3521, 0.3363], ["O", "2i", 0.2995, 0.9035, 0.9827], ["O", "2i", 0.3035, 0.5971, 0.5423], ["O", "2i", 0.3085, 0.67, 0.1655], ["O", "2i", 0.3072, 0.0053, 0.447], ["O", "2i", 0.3804, 0.3151, 0.045], ["O", "2i", 0.4026, 0.2505, 0.6531], ["O", "2i", 0.4886, 0.9621, 0.8039]], "relaxed_in": "r²SCAN", "starting_structure": "a measured one from the Crystallography Open Database"}, "ground_state": {"method": "r²SCAN", "program": "our DFT code", "energy_above_hull_meV_per_atom": 0, "magnetic_order": "none"}, "notes_on_the_results": {"notes": ["The supercell has 88 atoms, and its images lie 9.6 Å apart. In that cell, at one mean-value k-point, away from Γ, VASP relaxed four starting distortions with PBEsol, and then with r²SCAN the two lowest that stayed localised. In r²SCAN, at that k-point, the undistorted cell's lowest empty orbital is 98% on La, counting only what lies within spheres about the atoms, which would miss much of it if it is s-like. The electron's level is the energy of the lowest empty orbital of the distorted, neutral cell.", "Self-trapping energy: not settled, since the electron is bound by 1.08 eV on La, whose empty 4f levels r²SCAN puts too low, so neither the site nor the energy can be trusted.", "In the lowest state whose relaxation finished in r²SCAN, the electron traps itself and gains 1.08 eV over a free one at the conduction-band bottom, and its level lies 2.27 eV below that edge. These numbers, and the structure below, are only for information and may be wrong.", "99% of its orbital is on one La. The La's 10 bonds to O, of 2.42 to 3.34 Å, change by between −0.11 and +0.22 Å.", "These energies already include pydefect's correction for the cell's small size, mostly for the ions' polarisation beyond it. It lowers the electron's energy by 0.39 eV and deepens its level by 0.78 eV, but those parts depend on the supercell. The correction uses a high-frequency permittivity of 3.4 to 3.5 by axis, and a static permittivity of 12.8 to 15.3 by axis."]}, "run_times": {"this_property": ["Our DFT code, r²SCAN single point (44 atoms, 16 k-points): 25 s on 4 vCPUs (Intel Xeon 6975P-C).", "Our DFT code, r²SCAN DFPT Γ-point phonons, permittivity and Born charges with their ground state (44 atoms, 16 k-points, further k-points of its own for the field's response): 1.8 min on 16 vCPUs (AMD EPYC).", "pydefect, finite-size charge corrections, 6 runs: 2 to 4 s each on 4 vCPUs, summing to 16 s."]}}